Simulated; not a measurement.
{"property": "hyperfine couplings of a paramagnetic defect, as ESR and ENDOR would see them", "host": "monoclinic HfO₂", "formula": "HfO2", "defect": "Ca on a site of Hf next to N on a site of O", "symbol": "Ca_Hf–N_O", "charge": 0, "spin_S": "1/2", "lies_on": "site 2 of O's 2 kinds (3 Hf at a mean 2.08 Å in the crystal)", "method": "Every coupling is calculated by DFT, and not measured, in the plane-wave PAW program VASP 6.6.1 (a patched build), with the tensors as in Szász, Hornos, Marsman and Gali (Phys. Rev. B 88, 075202). Each is under its method's name: the screened hybrid HSE06; DD-PBE0, an unscreened hybrid with a share of 1/ε∞ = 0.22 of exact exchange (with ε∞ from r²SCAN in our DFT code); the meta-GGA r²SCAN; or the GGA PBEsol. With less exact exchange a trapped carrier tends to spread further. The cell has 144 sites, on r²SCAN's lattice from our DFT code, with the Γ point alone, a cutoff of 400 eV and the PAW files Ca_sv_GW, Hf_sv, N and O. The starting structure and the spin came from an earlier search over sites, shapes and spins, in r²SCAN and HSE06 in our DFT code. HSE06 relaxed it at that spin, aiming at forces under 0.05 eV/Å. Each method was then made self-consistent at that one structure and spin, from HSE06's orbitals. The contact term includes VASP's perturbative term for the core's polarisation at N and O, which VASP finds with a GGA's potential in every method. It leaves out the frozen core's polarisation at Ca and Hf. No quadrupole coupling is given for Hf, as the field gradient there depends too much on the PAW file or on spin–orbit coupling. The calculation is scalar-relativistic, with no spin–orbit coupling, and so has no g shift and no orbital term. It has no vibrations either. Nuclear spins, moments and abundances are from EasySpin's table, after Stone (IAEA INDC(NDS)-0658 and 0650).", "lab_check": "For nuclei other than transition-metal guests' own, the method passed its check against 73 measured couplings of 45 centres: HSE06's median error in a coupling's size was 7%, with 65 within 30%. DD-PBE0's was 7%, r²SCAN's 10% and PBEsol's 19%. HSE06's median error in 16 measured quadrupole couplings' sizes was 8%, and 58 of 71 centres had the point group of their source's model. Signs weren't checked, and many of the measured values were read from abstracts or from others' tables. Another 8 measured centres have no finished calculation.", "known_error": "In tests in HSE06 on a few centres, the largest coupling of the atom with the most spin changed by up to 7% in a cell twice as large (5 centres, in SiC, AlN, Si₃N₄ and HfO₂), by up to 3% with a higher cutoff and finer grids (9 centres), and by under 1% when relaxed further (10). In the first two of those tests, weaker couplings changed by up to 11% and 6%. All of those were at the Γ point. For five more centres in smaller cells of InGaZnO₄, In₂O₃ and ZnO, three of them at a mean-value point, the higher cutoff and finer grids changed none by over 4%. In narrower gaps the spin reaches further, and the errors are larger: for Se⁺ in Si, in PBEsol, 512 sites on a mesh changed the nearest Si's coupling by about 20%, and a weaker one by over a factor of two. Each PAW file was tested on a few small radicals or free ions, against all-electron X2C in PySCF in the same functional, with the coupling's operator by our own code. Each isotope below has VASP's error in a for the worst test with s-like spin, and for the worst with pure p or d spin, whose a comes from polarisation alone, where there was such a test. Those errors are percentages of the all-electron HSE06 value, and a positive one lies on the side away from zero. With p or d spin, much of r²SCAN's and PBEsol's difference from HSE06 in a is this error in the core's treatment, so b and the atoms' spins compare the functionals more fairly. The field gradients weren't tested in that way. Quadrupole couplings of B, Zn, Ga, Ge and In may be somewhat off. Searching 61 defects again, with three times the random moves, found a lower state at 7 of their 183 stable charges (4%).", "definitions": "Couplings are for H = S·A·I, with the state's whole spin S, and include the sign of the isotope's magnetic moment. The isotropic part a is the contact term. The axial part b is half of the dipolar principal value of largest size, so an axial tensor has a + 2b along its axis and a − b across it. At g = 2, 28.0 MHz splits a line by 1 mT. Vzz is the electric field gradient's principal value of largest size, and η is |Vxx − Vyy|/|Vzz|. In the methods other than HSE06, b and Vzz are from the principal values whose axes lie nearest to HSE06's. An atom's spin is the net spin, in electrons, of all the space that is nearer to it than to any other atom, so a vacancy's is shared among its neighbours. The parts by angular momentum are those within its PAW sphere, which misses much of a diffuse orbital and can take in some of a neighbour's. Places are in Å from the defect's middle. They and the axes are in the Cartesian frame of the primitive cell below. A small v is a vacancy.", "structure_in_HSE06": {"in_words": "One Ca lies on a 7-fold site of Hf, with 6 O at 2.18 to 2.38 Å and 1 N at 2.43 Å. One N lies between the sites, with 1 O at 1.37 Å, 2 Hf at 2.28 to 2.40 Å and 1 Ca at 2.43 Å. A 3-fold site of O is empty, 2.18 Å from the Ca and 1.57 Å from the N. Those two atoms are 2.43 Å apart.", "atoms_as_element_x_y_z_spin": ["Ca -0.75 -1.24 -0.07 0.03", "N 0.29 0.78 0.80 0.72", "O 0.32 -0.18 1.77 0.18", "Hf 2.26 1.56 -0.34 0.00", "O -1.48 -2.66 -1.55 0.00", "O 1.22 -2.14 0.29 0.00", "O -1.90 -2.70 1.23 0.00", "Hf -1.16 1.18 2.52 -0.01", "Hf -0.37 1.17 -2.77 0.00", "O -1.74 0.06 -1.72 0.01", "O 1.38 2.06 -2.19 0.00", "O -2.36 0.11 1.05 0.01", "O 1.07 3.12 0.24 0.03", "O 0.55 2.28 2.93 0.01", "O 0.85 -0.41 -3.26 0.00", "O 2.92 0.05 0.98 0.00", "O -1.83 2.67 1.16 0.00", "O -1.32 2.64 -1.43 0.00", "O 3.23 -0.01 -1.62 0.00"]}, "spin_on_all_atoms_by_element": {"HSE06": {"Ca": 0.03, "Hf": 0.0, "N": 0.72, "O": 0.26}, "DD-PBE0": {"Ca": 0.03, "Hf": 0.0, "N": 0.71, "O": 0.26}, "r²SCAN": {"Ca": 0.03, "Hf": 0.0, "N": 0.7, "O": 0.27}, "PBEsol": {"Ca": 0.03, "Hf": 0.01, "N": 0.64, "O": 0.32}}, "isotopes": {"¹⁴N": {"I": "1", "γ/2π_MHz/T": 3.078, "Q_barn": 0.02044, "natural_abundance_percent": 99.632, "tests_on_radicals": {"with s-like spin": {"all_electron_a_in_HSE06_MHz": 127, "VASP's_error_percent": {"HSE06": 2, "r²SCAN": 13, "PBEsol": 5}}, "with pure p spin": {"all_electron_a_in_HSE06_MHz": 26.2, "VASP's_error_percent": {"HSE06": 6, "r²SCAN": 67, "PBEsol": 22}}, "VASP's_error_in_b_in_HSE06_percent": 3}}, "⁴³Ca": {"I": "7/2", "γ/2π_MHz/T": -2.869, "Q_barn": -0.0408, "natural_abundance_percent": 0.135, "tests_on_radicals": {"with s-like spin": {"all_electron_a_in_HSE06_MHz": -299, "VASP's_error_percent": {"HSE06": 2, "r²SCAN": 3, "PBEsol": 3}}, "VASP's_error_in_b_in_HSE06_percent": -3}}, "¹⁷O": {"I": "5/2", "γ/2π_MHz/T": -5.774, "Q_barn": -0.0256, "natural_abundance_percent": 0.038, "tests_on_radicals": {"with s-like spin": {"all_electron_a_in_HSE06_MHz": -275, "VASP's_error_percent": {"HSE06": 3, "r²SCAN": 15, "PBEsol": 6}}, "with pure p spin": {"all_electron_a_in_HSE06_MHz": -58.8, "VASP's_error_percent": {"HSE06": 5, "r²SCAN": 69, "PBEsol": 19}}, "VASP's_error_in_b_in_HSE06_percent": 2}}, "¹⁷⁷Hf": {"I": "7/2", "γ/2π_MHz/T": 1.728, "Q_barn": 3.37, "natural_abundance_percent": 18.6, "tests_on_radicals": {"with pure d spin": "none", "with s-like spin": {"all_electron_a_in_HSE06_MHz": 511, "VASP's_error_percent": {"HSE06": 10, "r²SCAN": 10, "PBEsol": 12}}, "VASP's_error_in_b_in_HSE06_percent": -7}}}, "about_the_shells": "No symmetry was imposed on the runs. The approximate point group has those of the crystal's operations that keep the nearby atoms within 0.07 Å (0.2 Å in a flexible network, if its bonds match), and the main spins and their couplings within 15%, in HSE06 or on a mesh if one was run. Spins and tensors are averaged over it, since the supercell and its k-point often have less symmetry than the defect. Where they split like nuclei by more than that, the group found is too low. A shell is the nuclei of one element that lie about as far from the defect's middle and whose principal values match within about 5% of the largest, by symmetry or by chance. Its values are their mean, and its place, neighbours and axis are those of one of them. Only the defect's own atoms, those with the most spin and the most strongly coupled are given, and none that lies nearly as close to the defect's image in the next cell. The values are for one frozen structure, whose spin can be gathered on fewer atoms than ESR finds. A real centre that hops or tunnels between like distortions shows their average, and one on another of the host's sites may differ.", "approximate_point_group": "C1", "shells": [{"nucleus": "¹⁴N", "count": 1, "role": "the defect's own and the one with the most spin in HSE06", "place_Å": "0.29 0.78 0.80", "neighbours": "1 O at 1.37 Å, 2 Hf at 2.28 to 2.40 Å and 1 Ca at 2.43 Å", "spin_on_each_atom": {"HSE06": 0.717, "DD-PBE0": 0.711, "r²SCAN": 0.703, "PBEsol": 0.642}, "spin_in_its_sphere_in_HSE06": {"s": 0.019, "p": 0.476}, "isotropic_a_MHz": {"HSE06": 27.5, "DD-PBE0": 26.2, "r²SCAN": 49.8, "PBEsol": 19.2}, "core's_part_of_a_in_HSE06_MHz": -36.8, "axial_b_MHz": {"HSE06": 36.8, "DD-PBE0": 36.5, "r²SCAN": 37.0, "PBEsol": 32.2}, "principal_values_in_HSE06_MHz": [101, -11.0, -7.67], "axis_of_b_in_HSE06": "0.58 0.60 0.55", "quadrupole_coupling_eQVzz/h_MHz": {"HSE06": -6.56, "DD-PBE0": -6.53, "r²SCAN": -6.52, "PBEsol": -6.02}, "η_in_HSE06": 0.57}, {"nucleus": "⁴³Ca", "count": 1, "role": "the defect's own", "place_Å": "-0.75 -1.24 -0.07", "from_the_nearest_atom_with_the_most_spin_Å": 2.43, "neighbours": "6 O at 2.18 to 2.38 Å and 1 N at 2.43 Å", "spin_on_each_atom": {"HSE06": 0.026, "DD-PBE0": 0.026, "r²SCAN": 0.027, "PBEsol": 0.031}, "spin_in_its_sphere_in_HSE06": {"p": 0.002, "d": 0.015}, "isotropic_a_MHz": {"HSE06": -0.59, "DD-PBE0": -0.56, "r²SCAN": -1.08, "PBEsol": -0.92}, "axial_b_MHz": {"HSE06": -1.7, "DD-PBE0": -1.69, "r²SCAN": -1.74, "PBEsol": -1.61}, "principal_values_in_HSE06_MHz": [-3.98, 1.19, 1.03], "axis_of_b_in_HSE06": "0.37 0.89 -0.28", "quadrupole_coupling_eQVzz/h_MHz": {"HSE06": -3.9, "DD-PBE0": -3.89, "r²SCAN": -3.91, "PBEsol": -3.67}, "η_in_HSE06": 0.32}, {"nucleus": "¹⁷O", "count": 1, "place_Å": "0.32 -0.18 1.77", "from_the_nearest_atom_with_the_most_spin_Å": 1.37, "neighbours": "1 N at 1.37 Å, 2 Hf at 2.15 to 2.16 Å and 1 Ca at 2.37 Å", "spin_on_each_atom": {"HSE06": 0.177, "DD-PBE0": 0.179, "r²SCAN": 0.176, "PBEsol": 0.191}, "spin_in_its_sphere_in_HSE06": {"s": 0.003, "p": 0.137}, "isotropic_a_MHz": {"HSE06": -18.2, "DD-PBE0": -16.8, "r²SCAN": -29.3, "PBEsol": -7.32}, "core's_part_of_a_in_HSE06_MHz": 25.3, "axial_b_MHz": {"HSE06": -31.9, "DD-PBE0": -32.0, "r²SCAN": -30.7, "PBEsol": -32.4}, "principal_values_in_HSE06_MHz": [-81.9, 15.0, 12.3], "axis_of_b_in_HSE06": "0.57 0.61 0.55", "quadrupole_coupling_eQVzz/h_MHz": {"HSE06": -10.0, "DD-PBE0": -9.97, "r²SCAN": -10.1, "PBEsol": -9.18}, "η_in_HSE06": 0.18}, {"nucleus": "¹⁷O", "count": 1, "place_Å": "1.07 3.12 0.24", "from_the_nearest_atom_with_the_most_spin_Å": 2.53, "neighbours": "3 Hf at 2.05 to 2.12 Å", "spin_on_each_atom": {"HSE06": 0.029, "DD-PBE0": 0.029, "r²SCAN": 0.033, "PBEsol": 0.04}, "spin_in_its_sphere_in_HSE06": {"s": 0.001, "p": 0.024}, "isotropic_a_MHz": {"HSE06": -7.4, "DD-PBE0": -7.19, "r²SCAN": -8.67, "PBEsol": -5.77}, "core's_part_of_a_in_HSE06_MHz": 3.99, "axial_b_MHz": {"HSE06": -5.21, "DD-PBE0": -5.31, "r²SCAN": -5.9, "PBEsol": -6.57}, "principal_values_in_HSE06_MHz": [-17.8, -2.32, -2.06], "axis_of_b_in_HSE06": "0.26 0.80 -0.54", "quadrupole_coupling_eQVzz/h_MHz": {"HSE06": -0.97, "DD-PBE0": -0.93, "r²SCAN": -0.79, "PBEsol": -0.66}, "η_in_HSE06": 0.66}, {"nucleus": "¹⁷⁷Hf", "count": 1, "place_Å": "2.26 1.56 -0.34", "from_the_nearest_atom_with_the_most_spin_Å": 2.4, "neighbours": "6 O at 2.05 to 2.25 Å and 1 N at 2.40 Å", "spin_on_each_atom": {"HSE06": 0.004, "DD-PBE0": 0.005, "r²SCAN": 0.004, "PBEsol": 0.009}, "spin_in_its_sphere_in_HSE06": {"d": 0.002}, "isotropic_a_MHz": {"HSE06": -9.85, "DD-PBE0": -9.62, "r²SCAN": -12.2, "PBEsol": -9.04}, "axial_b_MHz": {"HSE06": 1.46, "DD-PBE0": 1.47, "r²SCAN": 1.43, "PBEsol": 1.52}, "principal_values_in_HSE06_MHz": [-12.2, -10.4, -6.94], "axis_of_b_in_HSE06": "-0.40 0.02 0.92"}, {"nucleus": "¹⁷⁷Hf", "count": 1, "place_Å": "-1.16 1.18 2.52", "from_the_nearest_atom_with_the_most_spin_Å": 2.28, "neighbours": "7 O at 2.07 to 2.24 Å and 1 N at 2.28 Å", "spin_on_each_atom": {"HSE06": -0.009, "DD-PBE0": -0.009, "r²SCAN": -0.01, "PBEsol": -0.008}, "spin_in_its_sphere_in_HSE06": {"p": -0.001, "d": -0.01}, "isotropic_a_MHz": {"HSE06": -9.36, "DD-PBE0": -9.13, "r²SCAN": -10.0, "PBEsol": -8.4}, "axial_b_MHz": {"HSE06": -0.37, "DD-PBE0": -0.37, "r²SCAN": -0.42, "PBEsol": -0.38}, "principal_values_in_HSE06_MHz": [-10.1, -9.29, -8.69]}, {"nucleus": "¹⁷O", "count": 1, "place_Å": "0.55 2.28 2.93", "from_the_nearest_atom_with_the_most_spin_Å": 2.61, "neighbours": "3 Hf at 2.02 to 2.12 Å", "spin_on_each_atom": {"HSE06": 0.015, "DD-PBE0": 0.015, "r²SCAN": 0.016, "PBEsol": 0.018}, "spin_in_its_sphere_in_HSE06": {"s": 0.001, "p": 0.011}, "isotropic_a_MHz": {"HSE06": -4.38, "DD-PBE0": -4.26, "r²SCAN": -5.1, "PBEsol": -3.44}, "core's_part_of_a_in_HSE06_MHz": 1.83, "axial_b_MHz": {"HSE06": -2.7, "DD-PBE0": -2.71, "r²SCAN": -2.98, "PBEsol": -2.9}, "principal_values_in_HSE06_MHz": [-9.78, -1.8, -1.56], "axis_of_b_in_HSE06": "-0.04 0.34 0.94", "quadrupole_coupling_eQVzz/h_MHz": {"HSE06": 0.74, "DD-PBE0": 0.7, "r²SCAN": 0.54, "PBEsol": 0.49}, "η_in_HSE06": 0.51}, {"nucleus": "¹⁷O", "count": 1, "place_Å": "2.44 -0.06 3.57", "from_the_nearest_atom_with_the_most_spin_Å": 3.6, "neighbours": "4 Hf at 2.15 to 2.27 Å", "spin_on_each_atom": {"HSE06": 0.004, "DD-PBE0": 0.005, "r²SCAN": 0.005, "PBEsol": 0.007}, "spin_in_its_sphere_in_HSE06": {"p": 0.003}, "isotropic_a_MHz": {"HSE06": -2.68, "DD-PBE0": -2.73, "r²SCAN": -3.23, "PBEsol": -3.17}, "core's_part_of_a_in_HSE06_MHz": 0.56, "axial_b_MHz": {"HSE06": -0.9, "DD-PBE0": -0.93, "r²SCAN": -1.03, "PBEsol": -1.29}, "principal_values_in_HSE06_MHz": [-4.48, -1.81, -1.75], "axis_of_b_in_HSE06": "0.81 -0.06 0.58", "quadrupole_coupling_eQVzz/h_MHz": {"HSE06": -0.84, "DD-PBE0": -0.84, "r²SCAN": -0.81, "PBEsol": -0.79}, "η_in_HSE06": 0.35}], "agreement_between_methods": {"about": "Each is against HSE06. The overlap is 1 − Σ|s − s′|/Σ(|s| + |s′|) over all atoms, and is 1 where their spins are the same. The counts and the mean are over the shells above that have a principal value of 5 MHz or more in HSE06, and the mean is of the changes' sizes, in the principal value whose axis lies nearest to that of HSE06's largest. DD-PBE0 has nearly HSE06's share of exact exchange in this host, so their agreement is little test.", "DD-PBE0": {"overlap_of_the_atoms'_spins": 0.99, "shells_with_the_same_sign_of_a": "6 of 6", "same_strongest_shell": true, "mean_change_in_the_largest_principal_value_percent": 1}, "r²SCAN": {"overlap_of_the_atoms'_spins": 0.98, "shells_with_the_same_sign_of_a": "6 of 6", "same_strongest_shell": true, "mean_change_in_the_largest_principal_value_percent": 15}, "PBEsol": {"overlap_of_the_atoms'_spins": 0.93, "shells_with_the_same_sign_of_a": "6 of 6", "same_strongest_shell": true, "mean_change_in_the_largest_principal_value_percent": 10}}, "host_crystal": {"space_group": "P2_1/c", "primitive_cell_Å": ["5.1136 0.0000 -0.0068", "0.0000 5.1816 0.0000", "-0.8647 0.0000 5.2237"], "supercell_matrix": [[-1, 2, -1], [1, 2, 1], [2, -1, -1]], "nearest_image_Å": 12.4}, "run_times": ["a rough start in PBEsol or PBEsol+U, an HSE06 relaxation, and the couplings in HSE06 and then in the three other methods, in VASP (144 atoms): 6,816 s on 16 vCPUs (Intel Xeon)."]}